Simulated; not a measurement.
{"formula": "Cs4HoY3Se8", "space_group": "R-3m", "property": "refractive index and optical absorption", "method": {"name": "r²SCAN+rVV10 by independent particles, moved to HSE06's gap, without excitons, local fields, phonons or spin–orbit coupling", "program": "our DFT code", "known_error": "We have no test with 4f electrons held in the core, and in our tests on 54 other crystals with direct gaps over 1.2 eV, it missed the refractive index measured below the gap by 3% on average."}, "notes": ["The 4f electrons of Ho are held in the core, so every transition from or to them is missing, and the real crystal can absorb light below these onsets.", "The onsets share the error of HSE06's gap. In our tests on six semiconductors with 4f electrons in the core, HSE06's gap was narrower than the measured one, mostly an edge of absorption, by 0.35 eV on average and by up to 0.6.", "The remaining notes are on the crystal's structure and ground state.", "Ho is calculated as trivalent, with its 4f electrons held in the core, so their moment and levels are left out. Its PAW file is pslibrary's, regenerated with an added f projector that was set by agreement with VASP.", "The gap in r²SCAN+rVV10 is usually too narrow, but the 4f levels that are left out, above all Pr's and Tb's, can really lie inside a wide gap, and make the real one narrower still."], "values": {"refractive_index_at_long_wavelengths": 2.28, "electronic_permittivity": 5.18, "refractive_index_at_589_nm": 2.42, "refractive_index_at_589_nm_by_polarisation": {"across c": 2.45, "along c": 2.36}, "birefringence_at_long_wavelengths": 0.062, "birefringence_at_589_nm": 0.088, "abbe_number": null, "onset_of_direct_absorption_at_1_per_μm_eV": 3.33, "onset_above_band_gap_eV": 0.72, "onset_of_direct_absorption_at_10_per_μm_eV": 3.43, "direct_absorption_at_589_nm_per_μm": 0, "efficiency_of_an_ideal_solar_cell_0.5_μm_thick_by_direct_absorption_percent": 1.6}, "structure": {"cell": {"a": 8.412, "c": 24.939}, "sites": [["Cs", "3a", 0, 0, 0], ["Cs", "9e", 0.5, 0, 0], ["Ho", "3b", 0, 0, 0.5], ["Y", "9d", 0.5, 0, 0.5], ["Se", "6c", 0, 0, 0.229], ["Se", "18h", 0.1658, 0.8342, 0.5622]], "relaxed_in": "r²SCAN+rVV10", "starting_structure": "a calculated one from the Alexandria database"}, "ground_state": {"method": "r²SCAN+rVV10", "program": "our DFT code", "energy_above_hull_meV_per_atom": 1, "magnetic_order_without_4f_moments": "none"}, "notes_on_the_results": {"notes": ["Every transition is moved up by 0.49 eV, which makes the least direct gap 2.61 eV, as in HSE06. That is also its band gap. The calculated cell is nearly 4 copies of a smaller one, whose bands it folds together, so the least direct gap here may be an indirect gap of that smaller cell.", "The transition across r²SCAN+rVV10's least direct gap, at Γ in this cell's folded zone, is forbidden or nearly so: its Kane energy 2|p|²/m is under 0.01 eV. The first transition at that point whose mean Kane energy is 1 eV or more lies 0.76 eV higher.", "Direct absorption that is under 1 per μm, but can still matter in a thick piece, begins at the least direct gap of 2.61 eV.", "The polarisations' onsets lie close together: their spread, from where one reaches 1 per μm to where all do, is 0.02 eV.", "Up to 10 eV, the mean ε₂, smoothed by 0.1 eV, has peaks of 7.0 at 4.1 eV and 8.7 at 7.0 eV.", "The mean index rises by 0.1274 from 656 to 486 nm, for an Abbe number of 11.1, which doesn't count, since the crystal absorbs at or near those wavelengths.", "Sunlight (AM1.5G) offers 4.9 mA/cm² above the band gap of 2.61 eV, of which a film 500 nm thick on a mirror, with no reflection at its front, absorbs 0.8. With only the radiative loss of a perfect absorber with that gap, a film's efficiency would be 1.6%."]}, "run_times": {"this_property": ["Our DFT code, HSE06 single point with band energies (16 atoms, 25 k-points, bands at 2 k-points): 4.3 min on 16 vCPUs (Intel Xeon).", "Our DFT code, r²SCAN+rVV10 single point with independent-particle optics (16 atoms, 50 k-points, 213 bands, k·p interpolation between the k-points): 4.1 min on 4 vCPUs (Intel Xeon).", "Our DFT code, r²SCAN+rVV10 single point with independent-particle optics (16 atoms, 50 k-points, 1 k-point for the optics, 52 empty bands): 89 s on 4 vCPUs (Intel Xeon).", "Together these used 91 vCPU-minutes."]}}